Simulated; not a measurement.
{"title": "A matched pair for the selective deposition of HfO₂: Hf(NO₃)₄, with no inhibitor, on W(110) and on SiO₂", "precursor": "Hf(NO₃)₄ [tetrakis(nitrato)hafnium]", "series": ["Selective deposition: Hf(NO₃)₄ [tetrakis(nitrato)hafnium], with no inhibitor, on two surfaces. The first is each member in turn, and the second is amorphous SiO₂ with 4.1 OH per nm²", "Selective deposition: each precursor, with no inhibitor, on two surfaces. The first is bare W(110), and the second is amorphous SiO₂ with 4.1 OH per nm²"], "method": "Plane-wave PAW DFT, on periodic slabs. Learned potentials quenched any glass and proposed the poses and paths, and r²SCAN+rVV10 refined the lowest, so it gives the structures, bond lengths and charges. The other functionals' energies are single points on those structures, with hybrids only where the slab has a gap. A lower pose or path may exist, and only a few sorts of first reaction were searched.", "known_errors": "Such calculations failed our test of whether they predict a measured selectivity. A kinetic rule, which we fixed beforehand, turned their energies into a call of growth on one surface, on the other, or with no selectivity. It was right for 22 of 50 published cases (44%), where always saying “no selectivity” is right for 25. Of the 25 selective cases it got 6 and had 3 backwards, and it called 9 of the other 25 selective. Where all the functionals agreed it was right for 19 of 38. On 24 further cases it got 11, as does that same guess. This tests the slabs, the energies and that rule together, and says nothing of any one energy's accuracy. The simpler comparisons of rates that are given here weren't tested themselves, and neither they nor the methods' agreement should be read as a forecast of whether or where a film grows. Each surface is one small, ideal patch, which is taken to stay as it is. A rate is that of the most reactive site that was found, however scarce, so a face with few such sites can seem as reactive as one with many. Steps, grain boundaries, dirt, later reactions, the precursor's decomposition in the gas and the growth of nuclei are left out, so a ratio of first steps' rates isn't a film's selectivity. This method's transition states missed our check against measurements: r²SCAN+rVV10 put 18 of 19, mostly of small molecules on silicon and metals, lower against the gas than experiments do, and was off by 0.38 eV on average (76% of their mean size, or 3.7 decades in a rate at 250 °C), and rev-vdW-DF2 by 0.30 eV (59%). A second check judged r²SCAN+rVV10's mean errors by pass marks that we fixed beforehand. Its measurements are mostly of small molecules, and its desorptions mostly of weakly bound ones, near 200 K. The 55 free-energy barriers to desorption from metals were 22% off, mostly too high, which passes, but is no better than guessing one value for all (rev-vdW-DF2 was 30% off, mostly too low, and misses). Without Au and Ag r²SCAN+rVV10's error is 32%, which would miss. The 31 on bare oxides and graphite were 18% off, which passes (rev-vdW-DF2 was 29% off, and misses). The 20 prefactors of desorption were 1.5 decades off, mostly too high, which only just passes, but is no better than guessing one value for all. The 16 free-energy barriers to a first reaction on metals were 26% off, mostly too low, which misses (rev-vdW-DF2 was 26% off, mostly too low, and misses). The 14 free-energy barriers to a layer's decomposition on metals were 51% off, mostly too high, which misses, and is no better than guessing one value for all (rev-vdW-DF2 was 50% off, and misses). The worst was four times too high, in a perfect layer that left its fragments no free site, and 3 more layers gave no value. The 10 chances that a precursor reacts at a collision were 4.2 decades off, too high in 8, which misses, and is no better than guessing one value for all (rev-vdW-DF2 was 4.0 decades off, too high in 8, and misses). About half of those references are our estimates from the dose that saturates a face, whereas the calculation is for its best site. The 12 chances that H₂ or CH₄ reacts at a collision with a metal were 1.6 decades off, too high in 12, which passes (rev-vdW-DF2 was 1.0 decades off, too high in 10, and passes). The 43 full layers' densities were 27% off, which misses. On metals the outcome was right for 42 of 43 molecules that react on heating, and 18 of 27 that leave whole, which misses. Another 5 of its slowest cases hadn't ended. No rate was checked for a precursor of Mo, Ru or Hf, on a native oxide, or for any precursor on a layer. The SiO₂ slab isn't in its lowest form. The values here count from the slab as it was prepared, unless they say otherwise.", "definitions": "Energies are electronic ones, in eV, with no zero-point term. A binding energy, a top and a reaction energy count from the surface and the molecule apart, and are negative where they lie lower. A reaction's top is its highest saddle, or what stands in for one, and its products may lie higher still. Its barrier is that top above the whole molecule's bound state, as it's given. No barrier was searched between that state and the gas or a path's start, so the desorption barrier is taken as the binding's size. A reaction's values are those of the site where its path was followed, and its product may lie lower at another. A table of the fastest reaction's rates takes each method's own fastest at each temperature. A star marks what is bound to the surface, and ·H a molecule or ligand that has taken up a hydrogen.", "rates": {"about": "Rates are by transition-state theory, from each named method's energies on r²SCAN+rVV10's structures, with a value for each temperature. The spread is the range of the methods' logarithms. rev-vdW-DF2 and optB88-vdW are close kin, so their agreement shows little. Gases are ideal, with their translation, rigid rotation, symmetry number and spin. Calculated vibrations are r²SCAN+rVV10's harmonic ones, of the whole molecule and of the surface's light atoms that it engages. A small imaginary one counts as real, and any under 50 cm⁻¹ is raised to that. Every site is taken to cover 0.2 nm², to match the calculated one, to ignore its neighbours and to trap each molecule that strikes it while it's empty. Desorption follows from that by detailed balance. “At once” marks a constant over kT/h, about 10¹³ s⁻¹, where this theory fails and no spread is given. A reaction's rate is how fast an unreacted site is converted for good, if that were its only reaction. A product can fall back until its by-product leaves, or until a further step uses it up, which is assumed to take a second. Only the time that a site spends unreacted is counted, so a rate can exceed that step's. The rate includes the wait for a molecule, so it can't exceed the collisions, and methods that all reach that limit may still differ on the barrier. Tunnelling, other conformers and a weakly bound molecule's free gliding are left out, so the spread isn't the whole error. These are single steps on an ideal face, and not rates of growth.", "celsius": [150, 250, 350], "pressures_Pa": {"precursor": 10}}, "surfaces": {"W(110)": {"is": "bare W(110)", "work_function_eV": {"r²SCAN+rVV10": 4.99}}, "SiO₂": {"is": "amorphous SiO₂ with 4.1 OH per nm²", "note": "This is one patch of 1.5 nm² of one glass, whose sites differ from each other and from other patches'. It has strained small rings, and hollows about 5 Å deep.", "slab's_band_edges_from_the_vacuum_eV": {"r²SCAN+rVV10": {"highest_filled": -8.15, "lowest_empty": -1.93}, "HSE06-D3(BJ)": {"highest_filled": -9.09, "lowest_empty": -1.75}}}}, "precursor_on_the_clean_surfaces": {"W(110)": {"cell": "1.13 nm², 64 atoms before the gas, 3×3 k-points and 540 eV", "doubts": ["Some of these results are doubtful; see the notes after them."], "whole_molecule": "No adsorbed state in which it stays whole is given.", "fastest_reaction_by_r²SCAN+rVV10_at_250_C": {"equation": "Hf(NO₃)₄ → HfN₃O₁₀* + O* + NO*, in which further bonds part too", "doubts": ["Some of these results are doubtful; see the notes after them."], "sort": "scission of its N–O bond", "bader_charge_of_the_gas's_atoms_at_its_end_e": -3.96, "reaction_energy_eV": {"r²SCAN+rVV10": -11.21, "rev-vdW-DF2": -10.42, "optB88-vdW": -10.83, "spread": "0.79 eV (7%)"}, "vibrations": "calculated", "notes_on_the_results": {"doubts": ["No barrier was found on the path to its product, so its rate is an upper limit.", "Bonds other than its own changed too, and the energies include that."]}}, "log10_rate_of_the_fastest_reaction_per_site_per_second": {"r²SCAN+rVV10": [4.1, 4.0, 4.0], "rev-vdW-DF2": [4.1, 4.0, 4.0], "optB88-vdW": [4.1, 4.0, 4.0], "spread": [0.0, 0.0, 0.0]}, "notes_on_the_results": {"doubts": ["No bound state of the whole molecule was found, as the poses that DFT relaxed reacted.", "The search for poses also met a reacted state (Hf(NO₃)₄ → HfN₃O₇* + NO* + O* + O* + O* + O*) at about -26.1 eV in r²SCAN+rVV10, below the bound molecule and every product on the surface that is given. No path to it is given, so the molecule may be held more firmly than these values and rates suggest."]}}, "SiO₂": {"cell": "1.45 nm², 101 atoms before the gas, 1×1 k-points and 540 eV", "whole_molecule": {"held_by": "1 bond between its Hf and the face's O and 2 hydrogen bonds between its O and the face's H", "shortest_distances_Å": {"its Hf to the face's O": 2.3, "its O to the face's H": 1.88}, "its_most_stretched_bond": "Hf–O, by 8%", "bader_charge_of_the_bound_molecule_e": -0.08, "binding_energy_eV": {"r²SCAN+rVV10": -1.58, "rev-vdW-DF2": -1.32, "optB88-vdW": -1.7, "HSE06-D3(BJ)": -1.44, "ωB97M-V": -1.6, "spread": "0.38 eV (24%)"}, "vibrations": "calculated", "desorption": {"log10_prefactor_per_second_at_250_C": 20.7, "log10_rate_constant_per_second": {"r²SCAN+rVV10": [3.1, 6.4, 8.7], "rev-vdW-DF2": [6.2, 9.0, 10.8], "optB88-vdW": [1.6, 5.3, 7.7], "HSE06-D3(BJ)": [4.7, 7.8, 9.8], "ωB97M-V": [2.8, 6.3, 8.6], "spread": [4.6, 3.7, 3.1]}}}, "fastest_reaction_by_r²SCAN+rVV10_at_250_C": {"equation": "O–H* + Hf(NO₃)₄ → O–Hf(NO₃)₃* + HNO₃", "sort": "exchange of its NO₃ with the face's O–H", "lengths_at_its_top_Å": {"O–H, parting": 0.97, "H–O, forming": 2.13, "Hf–O, forming": 2.3}, "barrier_eV": {"r²SCAN+rVV10": 1.09, "rev-vdW-DF2": 1.07, "optB88-vdW": 1.18, "HSE06-D3(BJ)": 1.09, "ωB97M-V": 1.05, "spread": "0.13 eV (12%)"}, "top_eV": {"r²SCAN+rVV10": -0.49, "rev-vdW-DF2": -0.25, "optB88-vdW": -0.52, "HSE06-D3(BJ)": -0.35, "ωB97M-V": -0.55, "spread": "0.30 eV (61%)"}, "reaction_energy_with_the_by_product_in_the_gas_eV": {"r²SCAN+rVV10": -0.33, "rev-vdW-DF2": -0.19, "optB88-vdW": -0.35, "HSE06-D3(BJ)": -0.32, "ωB97M-V": -0.33, "spread": "0.16 eV (48%)"}, "the_same_with_the_product_settled_to_a_lower_form_which_the_rates_do_not_use_eV": {"r²SCAN+rVV10": -0.5, "rev-vdW-DF2": -0.39, "optB88-vdW": -0.57, "HSE06-D3(BJ)": -0.51, "ωB97M-V": -0.5, "spread": "0.18 eV (36%)"}, "desorption_barrier_of_the_by_product_eV": {"r²SCAN+rVV10": 0.69, "rev-vdW-DF2": 0.54, "optB88-vdW": 0.64, "HSE06-D3(BJ)": 0.54, "ωB97M-V": 0.65, "spread": "0.15 eV (22%)"}, "vibrations": "calculated", "log10_prefactor_per_second_at_250_C": 14.6}, "log10_rate_of_the_fastest_reaction_per_site_per_second": {"r²SCAN+rVV10": [1.3, 1.4, 0.9], "rev-vdW-DF2": [-0.6, -0.9, -1.2], "optB88-vdW": [0.1, 1.6, 1.0], "HSE06-D3(BJ)": [0.6, 0.1, -0.3], "ωB97M-V": [1.8, 2.0, 1.3], "spread": [2.4, 2.9, 2.5]}}}, "comparison": {"about": "These are calculated steps on ideal slabs, and no forecast of whether or where a film grows, even where the methods agree. A rule that we built on such steps called 22 of 50 published cases of selective deposition rightly (44%), where always saying “no selectivity” gets 25. What follows comes from the same states as the rates above. The precursor's uptake is how often an empty site gains it for at least a second. Where the bound molecule stays that long, every collision is assumed to count, less any that a calculated saddle before that state turns back. Otherwise it's the collisions times the chance of its likeliest reaction that leaves its central atom there. It has a range where a product can fall back or carry that atom off, or where the whole molecule, if it ignored its neighbours, would fill most sites but leaves within a second, as the further step that uses that state up takes a second or no time. Where r²SCAN+rVV10 has a by-product leave within that second, its calculated exit is the further step, and gives no range.", "log10_of_the_precursor's_uptake_on_W(110)_over_that_on_SiO₂": {"r²SCAN+rVV10": ["0.0 to 1.8", 2.6, 3.2], "rev-vdW-DF2": [4.7, 5.0, 5.2], "optB88-vdW": ["0.0 to 1.5", 2.4, 3.0], "spread": [4.7, 2.6, 2.2]}, "at_250_C": "By r²SCAN+rVV10, on W(110) the precursor is taken up by reacting (Hf(NO₃)₄ → HfN₃O₁₀* + O* + NO*, in which further bonds part too), at about 10^4 s⁻¹. On W(110) DFT didn't search for a barrier on the way to that path's start, so the rate may be too high. On SiO₂ the precursor is taken up by reacting (O–H* + Hf(NO₃)₄ → O–Hf(NO₃)₃* + HNO₃), at about 10^1 s⁻¹. Its calculated uptake is at least tenfold faster on W(110) by all 3 methods. It's over 1 s⁻¹ on both by r²SCAN+rVV10 and optB88-vdW."}, "run_times": {"about": "Measured hours of all the calculations that this pair draws on, most of which other records share. A card is a GPU.", "programs": ["dft", "dft", "PET-MAD-S 1.6.0", "simple-dftd3 1.7"], "r²SCAN+rVV10": {"core_hours": 392.49, "card_hours": 0.17}, "rev-vdW-DF2": {"core_hours": 12.69}, "optB88-vdW": {"core_hours": 8.95}, "HSE06-D3(BJ)": {"core_hours": 1.03, "card_hours": 0.04}, "ωB97M-V": {"core_hours": 9.36, "card_hours": 0.1}, "searches, and other runs": {"core_hours": 97.75, "card_hours": 0.08}}}